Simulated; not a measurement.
{"material": "amorphous C₈₉H₁₁ at 3.221 g/cm³", "nominal_atomic_percent": {"C": 89.0, "H": 11.0}, "how_its_cells_were_made": "Learned potentials (NEPs) cooled 6 melts of about 109 atoms (starting temperature 4000 K) at 35 to 560 K/ps, at the stated density. Of several coolings of each, the amorphous one of lowest energy was annealed by the learned potential PET-MAD. The amorphous ones were 6 from NEP89. VASP, in r²SCAN+rVV10 without spin, then relaxed each glass's atoms at 0 K. Springs hindered gas molecules from forming while it was hot. The density is an input. So fast a quench leaves far more dangling bonds than a real film has, and the composition may really crystallise or unmix.", "cell": "Number 4 of 6. One cell's values scatter about the glass's.", "atoms_in_the_cell": {"C": 97, "H": 12}, "structure": {"method": "A learned potential's quench, last relaxed in r²SCAN+rVV10 by our DFT code.", "cubic_cell_side_angstrom": 8.466, "positions_angstrom": {"C": [[1.25, 3.83, 3.37], [3.88, 3.74, 6.69], [0.14, 1.26, 5.63], [1.11, 6.73, 0.23], [4.27, 0.22, 1.12], [1.14, 6.07, 1.62], [4.94, 5.69, 2.09], [8.12, 7.36, 0.02], [7.34, 0.76, 6.43], [6.64, 4.08, 0.56], [3.77, 3.63, 1.0], [0.33, 4.83, 1.32], [1.77, 0.68, 0.61], [2.38, 3.11, 0.9], [5.02, 1.92, 8.0], [6.11, 4.7, 4.25], [8.03, 7.96, 7.07], [8.28, 2.52, 4.95], [5.35, 5.35, 7.46], [4.18, 7.69, 3.1], [0.45, 1.3, 0.61], [4.69, 2.97, 5.57], [5.41, 7.14, 2.43], [5.89, 0.73, 5.76], [5.7, 2.77, 2.44], [4.73, 5.22, 3.56], [2.36, 2.53, 4.99], [2.13, 1.06, 4.44], [1.08, 3.32, 4.81], [5.83, 0.89, 4.25], [3.97, 5.29, 6.94], [3.27, 7.97, 1.96], [1.3, 4.14, 0.26], [1.81, 7.94, 8.16], [6.93, 8.38, 3.94], [3.65, 5.17, 1.19], [3.44, 0.32, 5.05], [1.29, 5.36, 6.51], [2.47, 1.75, 7.04], [0.33, 6.83, 2.58], [0.53, 2.22, 1.7], [7.37, 4.94, 3.36], [4.13, 7.31, 5.33], [3.23, 5.67, 8.26], [8.04, 7.02, 5.85], [2.0, 0.29, 2.05], [1.02, 8.3, 6.95], [6.76, 7.3, 4.98], [1.02, 7.59, 5.57], [3.67, 2.88, 4.39], [3.77, 4.07, 3.47], [4.32, 3.06, 2.32], [0.22, 2.04, 7.77], [7.52, 5.12, 0.68], [2.38, 1.45, 2.96], [2.42, 4.78, 3.29], [3.57, 0.97, 6.35], [5.5, 7.63, 7.29], [6.0, 6.44, 7.86], [7.65, 6.27, 3.09], [1.73, 5.5, 7.99], [8.24, 0.52, 3.55], [0.38, 8.27, 2.35], [6.64, 0.49, 0.98], [8.06, 0.11, 1.02], [4.42, 0.58, 3.83], [6.67, 2.85, 1.35], [2.57, 3.07, 6.4], [6.4, 1.76, 0.13], [2.45, 5.45, 2.01], [1.7, 2.66, 2.35], [8.41, 4.16, 2.66], [6.56, 7.11, 3.46], [1.07, 1.29, 6.8], [7.9, 2.81, 2.25], [7.28, 1.94, 7.31], [4.87, 1.61, 6.46], [7.14, 6.32, 0.16], [2.46, 6.06, 4.12], [5.65, 4.2, 8.12], [8.32, 5.63, 6.15], [7.16, 3.04, 5.88], [5.54, 7.73, 5.81], [3.79, 1.84, 3.22], [3.39, 6.4, 6.14], [6.01, 3.28, 4.91], [7.73, 2.04, 3.58], [2.04, 6.32, 5.63], [5.6, 8.24, 1.42], [2.66, 1.73, 0.11], [6.24, 2.24, 3.74], [4.01, 1.21, 0.3], [0.82, 0.37, 4.68], [0.56, 3.48, 7.62], [1.34, 3.89, 6.31], [4.53, 3.33, 8.08], [3.91, 6.54, 4.04]], "H": [[8.1, 3.98, 7.63], [8.2, 5.12, 5.2], [5.78, 5.16, 1.73], [1.78, 6.76, 3.61], [6.21, 5.35, 5.12], [3.07, 7.04, 1.49], [7.34, 3.99, 6.28], [4.46, 7.8, 7.53], [3.49, 6.69, 8.34], [2.83, 7.84, 7.81], [5.99, 8.45, 7.72], [7.6, 5.29, 6.85]]}}, "density": {"method": "It's an input.", "g_per_cm3": 3.22}, "pressure": {"method": "The static pressure at that density, in r²SCAN+rVV10 by our DFT code.", "known_error": "It was within 1.5 GPa of VASP's in 19 films. It depends on the quench, and isn't a prediction of a deposited film's stress.", "caution": "Some of these results are doubtful; see the notes after them.", "gpa": 25.5, "notes_on_the_results": {"caution": ["At this density the quenched network is strongly compressed, so the values below aren't those of a film that is free of stress."]}}, "thermal_conductivity": {"method": "Calculated by the harmonic theory of Allen and Feldman, in r²SCAN+rVV10 without spin, by our plane-wave PAW DFT code. That relaxed the cell's atoms again at its volume, to 0.003 eV/Å, and found its force constants by perturbation theory, at 500 eV and the k-point (¼, ¼, ¼). They were interpolated to 4×4×4 wavevectors. The long-ranged forces of the Born charges are left out in this cell, where the filled and empty levels at that k-point, which may be a defect's, lie within 0.5 eV, and the levels there are smeared by 0.05 eV. A mode's diffusivity sums its couplings to the others by the heat flux, and we gave that sum's delta function a Gaussian's standard deviation of 3.1 meV, which is four spacings of the lower half of the modes. The modes have Bose–Einstein statistics, and the structure is frozen at every temperature. Anharmonicity, the long free paths of sound waves, any electrons' heat and a film's interfaces are left out.", "known_error": "It failed its check, and can read far too low. For 17 films of silicon nitride, silicon and carbon at room temperature, it gave a median 0.7 of the measured value, and 0.4 to 1.0 for eight in ten. It told them apart no better than one constant does. Hydrogenated silicon came out at a third of the measured value, and a bulk diamond-like carbon at under a tenth. Three carbon films read 0.8 to 1.5 at room temperature, and 0.4 to 0.9 at 100 K.", "cautions": ["Some of these results are doubtful; see the notes after them."], "at_300_k_w_per_m_k": 2.42, "along_x_y_and_z_at_300_k_w_per_m_k": [2.67, 2.35, 2.22], "by_temperature_w_per_m_k": {"100 K": 0.494, "150 K": 0.991, "200 K": 1.51, "250 K": 1.99, "300 K": 2.42, "400 K": 3.07, "500 K": 3.51, "600 K": 3.8}, "notes_on_the_results": {"cautions": ["In this cell, halving or doubling the Gaussian changes the value at 300 K by 22%.", "In this cell, halving or doubling the Gaussian changes the value at 100 K by 59%."]}}, "run_times": ["r²SCAN+rVV10 relaxation, perturbation theory and Allen–Feldman sums in our DFT code (109 atoms): 355 s on 16 vCPUs (AMD EPYC)."]}